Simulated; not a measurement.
{"formula": "InWO4F", "space_group": "C2/m", "property": "band gap under pressure", "method": {"name": "r²SCAN, from cells of slightly less and more volume with the shape and atoms relaxed, at 0 K", "program": "dft", "known_error": "In our tests of r²SCAN on nine mostly stiff crystals without moments, the gap's dE/d ln V was on average 1.0 eV from the measured one and its dE/dP 7 meV per GPa, though a soft crystal's error per GPa can be many times that."}, "notes": ["The slopes leave out spin–orbit coupling, which can change them.", "The remaining notes are on the crystal's structure and ground state.", "In a wide-gap oxide of Ti, V, Nb, Ta, Mo or W, the gap in r²SCAN is typically 0 to 15% below the measured edge of absorption, by our tests."], "caution": "Some of these results are doubtful; see the notes after them.", "structure": {"cell": {"a": 9.167, "b": 7.122, "c": 8.353, "beta": 118.08}, "sites": [["In", "4i", 0.1784, 0, 0.1911], ["W", "4i", 0.3625, 0, 0.7041], ["O", "4i", 0.2254, 0, 0.4672], ["O", "4i", 0.4315, 0, 0.2611], ["O", "8j", 0.1724, 0.2976, 0.1953], ["F", "4i", 0.0816, 0, 0.9074]], "relaxed_in": "r²SCAN", "starting_structure": "a calculated one from the Alexandria database"}, "values": {"gap_slope_with_pressure_meV_per_GPa": null, "gap_slope_with_log_volume_eV": null, "least_direct_gap_slope_with_log_volume_eV": 0.77, "hydrostatic_bulk_modulus_GPa": 18.5}, "ground_state": {"method": "r²SCAN", "program": "dft", "energy_above_hull_meV_per_atom": 29, "band_gap_eV": 5.03, "band_gap_with_spin_orbit_eV": 5.01, "magnetic_order": "none"}, "notes_on_the_results": {"notes": ["With 2% less and more volume (steps of 0.02 in ln V), and the shape and atoms relaxed, the pressure changes by +0.37 and −0.37 GPa, which is a bulk modulus of 18.5 GPa. Each 1% of volume changes a by 0.34%, b by 0.03% and c by 1.09%, and the angles too.", "The r²SCAN gap changes by −11 meV when squeezed and by −22 meV when stretched. Those make no single slope, as the top of the valence bands moves to another k-point when squeezed. The squeezed side alone gives a dE/d ln V of 0.57 eV and the stretched side −1.10, and neither counts as a result.", "The least direct gap changes by −19 meV when squeezed and by +12 meV when stretched, so its dE/d ln V is 0.77 eV and its dE/dP is −41.7 meV per GPa. The two sides differ, so that slope is rough.", "Its elastic constants didn't settle whether the structure is mechanically stable, and these results are for it with its symmetry kept.", "A slope of under 1 eV in the volume is within the method's error, so even its sign is unsure."]}, "run_times": {"this_property": ["r²SCAN relaxation in a fixed cell, 9 runs (14 atoms, 189 k-points): from 14 s (2 steps) to 20 s (6 steps) on 16 vCPUs (AMD EPYC), summing to 2.6 min.", "r²SCAN single point with band energies, 3 runs (14 atoms, 45 k-points): from 7 s (bands at 59 k-points) to 35 s (bands at 60 k-points) on 16 vCPUs (AMD EPYC), summing to 51 s.", "Together these used 55 vCPU-minutes."]}}